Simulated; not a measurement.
{"formula": "Y6Rh5Ir", "space_group": "Cmmm", "property": "optical response and colour of a metal", "method": {"name": "r²SCAN", "program": "dft", "known_error": "In our tests on 21 metals, its reflectance near 633 nm missed the measured one by 4 percentage points in the median, but by 19 to 28 in copper, TiN and AuAl₂, and in an earlier test by 38 in VN."}, "notes": ["The spectrum is that of independent particles, without local fields or spin–orbit coupling. The free electrons' damping isn't calculated, but taken as 0.1 eV. The transitions between bands are smeared by 0.1 eV, and their lifetimes, which would smooth peaks and dips, are left out.", "A reflectance is a flat surface's at normal incidence, and the colour is that of its mirror reflection in daylight. They and ε are means over polarisations. The film is free-standing and has that mean ε, and the sunlight is AM1.5G. The sphere is far smaller than the wavelength, and a value for a range is a mean over photon energy. The dip is the lowest clear local minimum from 390 to 750 nm, and its place is only rough.", "The lowest plasmon is taken as the first energy at which ε₁ rises through zero with an ε₂ under 2, or under 5 if that zero is sharp. The strongest peak of energy loss can lie far higher. Over 8 eV ε₁ often grazes zero, so the plasmon can be many eV wide, and another zero could have counted. Its energy hasn't been tested against measurement."], "structure": {"cell": {"a": 4.831, "b": 14.516, "c": 6.821}, "sites": [["Y", "4k", 0, 0, 0.2511], ["Y", "8n", 0, 0.3339, 0.2504], ["Rh", "2b", 0.5, 0, 0], ["Rh", "4i", 0, 0.1666, 0], ["Rh", "4j", 0, 0.168, 0.5], ["Ir", "2c", 0.5, 0, 0.5]], "relaxed_in": "r²SCAN", "starting_structure": "a calculated one from the Alexandria database"}, "values": {"unscreened_plasma_energy_of_free_electrons_eV": 4.08, "least_unscreened_plasma_energy_over_polarisations_eV": 3.9, "polarisation_of_plasmon_and_onset": "none, as they are those of the mean ε", "lowest_plasmon_eV": 10.59, "interband_onset_eV": null, "reflectance_percent": {"450 nm": 32, "550 nm": 45, "633 nm": 57, "650 nm": 59}, "permittivity_at_633_nm": {"ε1": -5.6, "ε2": 9.2}, "dip_in_reflectance": {"wavelength_nm": 480, "reflectance_percent": 31}, "interband_ε2": {"0.5 eV": 94, "0.75 eV": 47, "1 eV": 32, "1.25 eV": 21, "1.5 eV": 15, "2 eV": 8.7, "3 eV": 8.8, "5 eV": 9.8}, "plasmonic_quality_−ε1/ε2_at_633_nm": 0.61, "colour_CIELAB": {"L*": 73, "a*": 6, "b*": 17, "C*": 18}, "sunlight_absorbed_by_an_opaque_piece_percent": 39, "daylight_through_a_10_nm_film_percent": 47, "width_of_hyperbolic_range_eV": 0.0, "absorption_of_a_small_sphere_in_water_um2_per_um3": {"400 to 700 nm": 24, "700 to 1350 nm": 5.7}, "mean_interband_ε2_from_800_to_2500_nm": 36}, "ground_state": {"method": "r²SCAN", "program": "dft", "energy_above_hull_meV_per_atom": 1, "magnetic_order": "none"}, "notes_on_the_results": {"notes": ["The free electrons' plasma energy is 4.08 eV (4.2 along a, 4.1 along b and 3.9 along c). The mean ε₁ first rises through zero at 2.44 eV, but with an ε₂ of 6.5 that is too damped to count as a plasmon. The lowest zero that is sharp, or has little loss, is the plasmon at 10.59 eV.", "Up to 8 eV, the mean ε₂ of the transitions between bands has a local peak of 13 at 4.4 eV. It is already over 1 at 0.3 eV, the lowest energy that is looked at, so no onset is given. A clear window, in which it stays under 1 just above the plasmon, is looked for only where the plasmon lies under 5 eV.", "Between 0.5 and 5 eV, a small sphere of it in water absorbs with its most prominent peak at 2.38 eV, where its cross-section for each volume is 33 μm² per μm³ and ε is −1.1 + 6.8i. By 5 eV that cross-section has risen further, to 54. The sphere's plasmon needs ε₁ near −3.5 and a small ε₂."]}, "run_times": {"this_property": ["r²SCAN single point with independent-particle optics (12 atoms, 270 k-points, 135-point k-mesh for the optics, 215 bands, k·p interpolation between the k-points): 3.4 min on 4 vCPUs (AMD EPYC)."]}}